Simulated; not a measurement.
{"formula": "AuIrF6", "space_group": "P-1", "property": "Mössbauer parameters", "of": {"nucleus": "197Au"}, "method": {"name": "r²SCAN", "program": "dft", "known_error": "Those of linear gold(I) were 11 to 38% too small, and those of square-planar gold(III) up to 1.9 mm/s off, most of all where the measured one is near zero. These runs use the DFT code's usual PAW data, as the ground state did."}, "notes": ["The hyperfine field rests on the calculated magnetic order, leaves out its orbital and dipolar parts, which can be as large, and isn't given as a value. It has hardly been tested at this nucleus, and may be several times off.", "Spin–orbit coupling is left out, which can move the gradients at and beside Au and Ir. In our tests it moved some heavy elements' by next to nothing, and Bi's in Bi₂Se₃ by over half.", "The gradients are those of the magnetic state, whose order, uneven filling of the orbitals or slight distortion can give a site a gradient or an asymmetry that the structure's symmetry forbids.", "The line was fitted to shifts from −1.47 to +2.45 mm/s, so one outside that range may be further off.", "The remaining notes are on the crystal's structure and ground state.", "The magnetic orders were compared without spin–orbit coupling, which is strong on Ir, and can change which is lowest.", "r²SCAN can choose the wrong magnetic order, or give one to a crystal that really has none."], "caution": "The crystal's structure or ground state is in some doubt; see the notes after the results.", "values": {"sites": {"Au": {"isomer_shift_mm_per_s": null, "quadrupole_splitting_mm_per_s": -1.89, "Vzz_1e21_V_per_m2": -17.3, "asymmetry": 0.42, "Vzz_axis": "at 79° to its shortest bond (to F)", "contact_hyperfine_field_T": null}}}, "structure": {"cell": {"a": 5.052, "b": 4.972, "c": 5.492, "alpha": 106.83, "beta": 93.1, "gamma": 117.76}, "sites": [["Au", "1a", 0, 0, 0], ["Ir", "1f", 0.5, 0, 0.5], ["F", "2i", 0.14, 0.6125, 0.2839], ["F", "2i", 0.256, 0.1356, 0.7032], ["F", "2i", 0.4382, 0.1946, 0.2529]], "relaxed_in": "r²SCAN", "starting_structure": "a calculated one from the Alexandria database"}, "ground_state": {"method": "r²SCAN", "program": "dft", "energy_above_hull_meV_per_atom": 31, "magnetic_order": "ferromagnetic"}, "notes_on_the_results": {"notes": ["The parameters are for atoms at rest. Velocities are for the γ ray of 77.3 keV. The splitting has the sign of eQVzz, for the ground level's tabulated quadrupole moment Q of +547 mb (Stone, IAEA, INDC(NDS)-0833, 2021).", "At Au the isomer shift comes out as −6.96 mm/s.", "At Au the calculation gives a contact hyperfine field of −125.7 T, counted as positive along the crystal's net spin moment.", "By Löwdin's projections in the DFT code, Au's d orbitals hold 9.35 electrons, and dxy + dx²−y² − (dxz + dyz)/2 − dz² is −0.46, with z along the axis of Vzz. These counts move charge from anions to cations, so they compare only between sites with like neighbours, and to about 0.03 electron. A positive imbalance makes Vzz more positive, but uneven p orbitals, which aren't counted, often outweigh it.", "The isomer shift is against a source in Pt, from the density at the nucleus by a straight line that is fitted to the measured shifts of 12 sites. It misses those by nearly a fifth of their range, so the shift isn't given as a value.", "The remaining notes are on the crystal's structure and ground state.", "Without a U, the gap in r²SCAN of a compound with moments on an open d shell can be several times too narrow.", "We don't give the band gap with spin–orbit coupling, which is in doubt."]}, "run_times": {"this_property": ["r²SCAN single point with electric field gradients (8 atoms, 384 k-points, spin-polarised): 2.2 min on 4 vCPUs (Intel Xeon).", "r²SCAN single point (8 atoms, 384 k-points, spin-polarised): 27 s on 16 vCPUs (AMD EPYC).", "Together these used 16 vCPU-minutes."]}}